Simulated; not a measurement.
{"formula": "Tl2PuCl6", "space_group": "C2/m", "property": "magnetic ordering temperature, exchange couplings and magnons", "method": {"name": "r²SCAN+U (U = 1 eV on Pu) fit to collinear orders' energies, with a classical Monte Carlo", "program": "The DFT code and UppASD 6.0.2", "known_error": "Our tests had too few crystals with such spins to give its error."}, "notes": ["These values belong to the calculated collinear order, which may well not be the real one, and another order would have others.", "The couplings are from the energies of collinear orders, with the relaxed crystal held. 14 runs were made, in cells of up to 36 atoms. The k-meshes have 12 to 24 points.", "The Curie–Weiss temperature is much rougher than an ordering temperature, and can have the wrong sign where couplings compete.", "With the same couplings, quantum spins S would have mean-field and Curie–Weiss temperatures (S + 1)/S times as large as these classical ones.", "With a U the couplings and magnons may still be too strong. Classical spins order too low, which can hide that in the temperature.", "The remaining notes are on the crystal's structure and ground state.", "r²SCAN+U can choose the wrong magnetic order, or give one to a crystal that really has none."], "caution": "Some of these results are doubtful; see the notes after them.", "structure": {"cell": {"a": 12.525, "b": 7.161, "c": 7.54, "beta": 124.47}, "sites": [["Tl", "4i", 0.2337, 0, 0.7164], ["Pu", "2a", 0, 0, 0], ["Cl", "4i", 0.2466, 0, 0.1652], ["Cl", "8j", 0.0459, 0.2483, 0.2883]], "relaxed_in": "r²SCAN+U (U = 1 eV on Pu)", "starting_structure": "a calculated one, made by putting other elements into a structure from the Materials Project or the Crystallography Open Database and relaxing it with the learned potential PET-OMat"}, "values": {"curie_temperature_K": null}, "ground_state": {"method": "r²SCAN+U", "program": "dft", "energy_above_hull_meV_per_atom": 6, "magnetic_order": "ferromagnetic", "kind_of_order_is_decided_in_this_method": false}, "notes_on_the_results": {"notes": ["Because of the f moments of Pu, none of the figures below is given as a value.", "They are fitted to E = −Σ J e·e over pairs of unit vectors, so a positive J favours parallel spins. There are 4 couplings, out to 7.5 Å, which take in those of longer bonds. The fit misses the energies by 0.00 meV per spin, where those energies span 0.35 meV per spin. The spins are Pu 4.0 μB, by the orders' net moments. Spin–orbit coupling is left out, and the functional describes the f moments of Pu badly, so what follows may be far from the truth. One of the orders lies 0.13 meV per spin below the calculated order.", "The chief couplings in meV, each with the first atom's number of such neighbours: Pu–Pu −0.10 (2 at 7.16 Å), +0.02 (4 at 7.21 Å), +0.04 (4 at 7.45 Å), −0.02 (2 at 7.54 Å).", "All of one atom's couplings add up to: Pu −0.02 meV.", "Cooled in UppASD, the model ends in a spiral or canted state, 0.13 meV per spin below this order. In that state the Pu–Pu pairs at 7.16 Å that are parallel in this order have a mean cosine of −0.99, and the Pu–Pu pairs at 7.45 Å that are parallel in this order have a mean cosine of +0.05.", "In a classical Monte Carlo (UppASD) the cooled state orders at 0.31 K, against 0.92 K in mean field. That state isn't the collinear order that was calculated. In one direction the order has next to no stiffness, so the Monte Carlo's figure depends much on the shape of the sample that was simulated, and isn't given as a value. The Curie–Weiss temperature is −0.06 K for these classical spins.", "The remaining notes are on the crystal's structure and ground state.", "Another structure of this formula, one built by analogy with a form of Tl₂PuBr₆, in space group P2_1/c, lies 5 meV per atom below the crystal.", "The ground state's moments on plutonium are the spins alone, without the orbital moments that spin–orbit coupling brings. The real moments on plutonium, and their order, may be quite different, or they may vanish.", "The magnetic order is undecided, since the lowest states are too close to rank with confidence. The spins lie 7.2 Å or more apart and hardly couple, so they would be paramagnetic at all but the lowest temperatures.", "The gap depends on the order: in r²SCAN+U and on the same k-points, another state, with opposed spins and no net moment, has a gap that is 0.05 eV wider."]}, "run_times": {"this_property": ["r²SCAN+U single point, 8 runs (spin-polarised): from 10 s (18 atoms, 18 k-points) to 92 s (36 atoms, 12 k-points) on 16 vCPUs, summing to 6.3 min.", "r²SCAN+U single point, 6 runs (18 atoms, spin-polarised): from 53 s (18 k-points) to 86 s (24 k-points) on 4 vCPUs (Intel Xeon), summing to 6.9 min.", "UppASD, classical Heisenberg Monte Carlo temperature scan with the model's ground state (1 spin and 6 couplings per cell, supercells of some thousands of spins): 26 s on 16 vCPUs (AMD EPYC).", "Together these used 2.3 vCPU-hours."]}}